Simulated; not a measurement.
{"formula": "MnOAt2", "space_group": "C2/m", "property": "plasma frequency and Fermi velocity", "method": {"name": "r²SCAN+U+rVV10 (U = 1.7 eV on Mn)", "program": "The DFT code and BoltzTraP2 26.3.1", "known_error": "In our tests on 28 metals, its plasma frequencies missed the measured ones by 13% in the median and were mostly too high, most of all in the magnets Fe and FeSn, at 1.7 and 2.6 times the measured."}, "notes": ["BoltzTraP2 interpolated the bands from 1828 irreducible k-points. The sums over the Fermi surface are at 300 K, without spin–orbit coupling. The plasma frequency is Drude's, unscreened. All electrons are taken to have one mean free path λ, which isn't calculated. Correlations that make electrons heavier are left out.", "These figures depend on the U, and this method can leave a real Mott insulator metallic.", "These are the figures of the magnetic order that is given, and can change much with that order.", "The remaining notes are on the crystal's structure and ground state.", "Nearly all the compounds of At from which the hull is built are copies of like elements' compounds, so a missing competing phase is likelier than usual.", "Spin–orbit coupling, left out unless a result names it, is strong in At. In our r²SCAN tests it raised four astatides' formation energies by 0.2 eV per At atom, lowered KAtF₄'s by as much, and narrowed the astatides' gaps by up to 0.9 eV.", "r²SCAN+U+rVV10 can choose the wrong magnetic order, or give one to a crystal that really has none."], "caution": "Some of these results are doubtful; see the notes after them.", "structure": {"cell": {"a": 16.235, "b": 3.449, "c": 8.864, "beta": 105.4}, "sites": [["Mn", "4i", 0.036, 0, 0.2719], ["O", "4i", 0.4918, 0, 0.7473], ["At", "4i", 0.1429, 0, 0.5805], ["At", "4i", 0.1448, 0, 0.0675]], "relaxed_in": "r²SCAN+U+rVV10 (U = 1.7 eV on Mn)", "starting_structure": "a guess, made by putting other elements into another crystal's structure, with its cell estimated from like compounds, by learned potentials and a fit to DFT's volumes"}, "values": {"plasma_frequency_eV": 4.21, "rms_fermi_velocity_1e5_m_per_s": 11.6, "resistivity_times_mean_free_path_1e-16_ohm_m2": 33.1, "lowest_plasma_frequency_eV": 0.22, "highest_plasma_frequency_eV": 7.28, "resistivity_times_mean_free_path_along_best_axis_1e-16_ohm_m2": 11.1, "resistivity_times_mean_free_path_along_worst_axis_1e-16_ohm_m2": null, "spin_polarisation_of_current_percent": 2}, "ground_state": {"method": "r²SCAN+U+rVV10", "program": "dft", "energy_above_hull_meV_per_atom": 288, "magnetic_order": "ferromagnetic", "kind_of_order_is_decided_in_this_method": false}, "notes_on_the_results": {"notes": ["The plasma frequency is 7.28 eV along b, 0.38 along c and 0.22 normal to the bc plane, with a root mean square of 4.21.", "The resistivity times λ is 11.1 × 10⁻¹⁶ Ω m² along b, 1400 at 3° from c and 6400 at 3° from the normal to the bc plane, with a harmonic mean of 33.1. A product of over 999 isn't given as a value, since it is only rough, and the k-mesh's noise can make it far too low.", "The mean plasma frequency is 3.01 eV for the majority spin and 2.94 eV for the minority spin, which add in squares. In these sums the two spins have 0.08 and 0.07 states per eV and atom, with root-mean-square velocities of 11.4 and 11.9 × 10⁵ m/s. With one relaxation time, the current's spin polarisation is 2%, in favour of the majority spin.", "Its free electrons move almost only along one direction. Such a metal often opens a gap by a Peierls distortion, which needs a larger cell or less symmetry than the relaxation allows.", "The remaining notes are on the crystal's structure and ground state.", "The magnetic order is undecided, since the lowest states are too close to rank with confidence.", "The crystal comes out as a metal with its U, which suits insulators: a U favours moments, and an order of charges or orbitals that would open a gap can be missed.", "Spin–orbit coupling takes the ground state's density of states at the Fermi level from 0.15 to 0.29 per eV per atom."]}, "run_times": {"this_property": ["r²SCAN+U+rVV10 single point with band energies, 10 runs (8 atoms, 480 k-points, spin-polarised): from 59 s (bands at 320 k-points) to 4.8 min (bands at 609 k-points) on 16 vCPUs, summing to 26 min.", "BoltzTraP2, band interpolation and Boltzmann transport, 4 runs (8 atoms, 10 bands): from 7 s (104 irreducible k-points) to 20 s (1,828 irreducible k-points) on 4 vCPUs (AMD EPYC), summing to 41 s.", "Together these used 7.1 vCPU-hours."]}}